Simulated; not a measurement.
{"formula": "SrEuTl2", "space_group": "P4/mmm", "property": "Mössbauer parameters", "of": {"nucleus": "151Eu"}, "method": {"name": "r²SCAN", "program": "dft", "known_error": "In our tests its isomer shifts missed 26 measured ones by 1.3 mm/s on average, of a range of 14."}, "notes": ["The parameters are for atoms at rest. Velocities are for the γ ray of 21.54 keV. The coupling is eQVzz, for the ground level's tabulated quadrupole moment Q of +903 mb (Stone, IAEA, INDC(NDS)-0833, 2021).", "The isomer shift is against EuF₃, from the density at the nucleus by a straight line that is fitted to the measured shifts of 26 sites. It spreads the shifts of Eu(II) about half as widely again as they are measured. For Eu(III) it has held only in oxides and a fluoride. Beside Cl and Br, r²SCAN left that ion partly divalent, and its shift 4 mm/s too low. We haven't compared this nucleus's calculated couplings with measured ones.", "Spin–orbit coupling is left out, which can move the gradients at and beside Eu and Tl. In our tests it moved some heavy elements' by next to nothing, and Bi's in Bi₂Se₃ by over half.", "The gradients are those of the magnetic state, whose order, uneven filling of the orbitals or slight distortion can give a site a gradient or an asymmetry that the structure's symmetry forbids.", "In a metal, Eu that is really trivalent or of intermediate valence can come out too nearly divalent, with a shift that is several mm/s too low.", "The remaining notes are on the crystal's structure and ground state.", "r²SCAN puts Eu's filled 4f levels too high, which narrows the gap of a compound of divalent Eu or closes it, and its volume can be 5% too small.", "r²SCAN can choose the wrong magnetic order in a metal."], "values": {"sites": {"Eu": {"isomer_shift_mm_per_s": -8.6, "quadrupole_coupling_mm_per_s": 3.03, "Vzz_1e21_V_per_m2": 2.41, "asymmetry": 0.12, "Vzz_axis": "along c"}}}, "structure": {"cell": {"a": 4.018, "c": 8.005}, "sites": [["Sr", "1a", 0, 0, 0], ["Eu", "1b", 0, 0, 0.5], ["Tl", "2h", 0.5, 0.5, 0.2637]], "relaxed_in": "r²SCAN", "starting_structure": "a calculated one from the Open Quantum Materials Database"}, "ground_state": {"method": "r²SCAN", "program": "dft", "energy_above_hull_meV_per_atom": 0, "magnetic_order": "antiferromagnetic"}, "notes_on_the_results": {"notes": ["No hyperfine field is given, since in our tests at Eu and Gd its contact part was 3 to 8 times the whole measured field."]}, "run_times": {"this_property": ["r²SCAN single point with electric field gradients, 2 runs (8 atoms, spin-polarised): 30 s (720 k-points) and 1.9 min (1,536 k-points) on 16 vCPUs (Intel Xeon)."]}}